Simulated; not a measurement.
{"formula": "AgPdF4", "space_group": "C2/m", "property": "lattice thermal conductivity", "of": {"temperature_K": 600}, "method": {"name": "the phonons' Boltzmann equation with three-phonon, four-phonon and isotope scattering but none by spins, and wave-like tunnelling between branches, on forces from r²SCAN", "program": "The DFT code, phono3py 4.13 and FourPhonon 1.3, with our own scripts for the force constants", "known_error": "In our tests near 300 K, some in PBEsol, crystals that were too anharmonic for this method or had imaginary modes came out at 0.3 to 4 times the measured value."}, "notes": ["The crystal is taken as perfectly ordered, and any mixing of its elements on one kind of site, as in a solid solution, would usually lower the conductivity, and greatly if their masses differ widely.", "An element's sites are numbered in the order in which the structure lists them.", "Wavevectors q are in the reciprocal axes of the conventional cell.", "The remaining notes are on the crystal's structure and ground state.", "r²SCAN can choose the wrong magnetic order, or give one to a crystal that really has none."], "caution": "Some of these results are doubtful; see the notes after them.", "values": {"conductivity_W_per_m_K": null}, "structure": {"cell": {"a": 7.302, "b": 7.211, "c": 3.362, "beta": 91.05}, "sites": [["Ag", "2a", 0, 0, 0], ["Pd", "2d", 0, 0.5, 0.5], ["F", "4h", 0, 0.2284, 0.5], ["F", "4i", 0.324, 0, 0.0283]], "relaxed_in": "r²SCAN", "starting_structure": "a calculated one, made by putting other elements into a structure from the Materials Project or the Crystallography Open Database and relaxing it with the learned potential PET-OMat"}, "ground_state": {"method": "r²SCAN", "program": "dft", "energy_above_hull_meV_per_atom": 31, "magnetic_order": "antiferromagnetic"}, "notes_on_the_results": {"notes": ["The conductivity isn't settled, since in displacements as large as thermal motion's at 600 K the cubic forces are 32.5% of the harmonic ones, and we trust force constants of the lattice at rest only up to 30%. The fitted force constants give no imaginary phonon.", "Its phonons' widths are on average 17.5% of their frequencies, counting none as over 100%, where we trust this perturbation theory only up to 8%. Without four-phonon scattering, whose calculated rates are unsure once they are so high, the mean width would be 10.0%. The solution itself came to 1.17 W/(m K), as a mean over directions. That and the figures below may be far off, and count as no values. In our tests, crystals that were too anharmonic mostly came out at 0.4 to 0.9 times their measured conductivities, but CuI at 4 times. The force constants were fitted to the forces in 118 randomly displaced supercells, without the long-range forces of Born charges, which couldn't be calculated.", "By direction, the solution came to 0.66 W/(m K) along a, 1.21 along b and 1.63 along c.", "The forces are those of the antiferromagnetic state that was calculated, at 0 K. Its spins then have less symmetry than the crystal, so the fit averages the force constants over their domains, and misses the harmonic forces by 2.8%. Heat that the spins carry is left out, and so is their scattering of phonons. That scattering would lower the lattice's part, above all where the spins are disordered. In our test at 300 K, MnF₂, MnO and MnTe, and NiO and Fe₂O₃ with a U, came out at 0.7 to 1.4 times their measured conductivities, but Cr₂O₃ at 3.4 times.", "The heat capacity is 2.72 MJ/(m³ K). In displacements as large as classical thermal motion's, the cubic forces are 33% of the harmonic ones. The strongest bonds set that figure, which says little of a loosely held atom. Over all the modes, most of which carry little heat, the phonons' widths are on average 17.5% of their frequencies, and would be 10.0% without four-phonon scattering. Four-phonon collisions make 33% of the scattering of those that carry the heat.", "Half of the heat is carried by phonons below 53 cm⁻¹, and nine tenths below 212, in a spectrum that reaches 540 and whose widest gap runs from 377 to 428. Half is carried by free paths of over 1.7 nm, in modes that hold 4.2% of the heat capacity. Half is carried by phonons that are faster than 2.1 km/s, and half by those that live longer than 0.77 ps. These medians follow whichever modes still carry the heat, so more scattering can raise them. Those figures are of the mean over directions. In the worst one, half of the heat is carried by modes that hold 0.66% of the heat capacity, and the carriers' velocities have a median component that way of 1.9 km/s, and their lifetimes a median of 1.2 ps. In the best, those are 3.2%, 1.9 km/s and 0.72 ps.", "By frequency, in steps of 50 cm⁻¹ from zero, the shares of the heat are 48, 29, 8, 4, 4 and 4%, with 3% above 300. By branch, counted from the lowest at each wavevector, the first 6 carry 26, 25, 7, 17, 5 and 3%, and the other 12 together 17%.", "These are the 8 modes with the largest shares of the heat on this mesh of 2,142 wavevectors, each with its number of equivalent wavevectors, its frequency, speed and lifetime, and their joint share: branch 4 at q = (0, 0, 1/17), ×2, 28 cm⁻¹, 4.6 km/s, 7.5 ps, 1.8%; branch 4 at q = (0, 1/9, 1/17), ×4, 37 cm⁻¹, 4.6 km/s, 2.5 ps, 1.0%; branch 4 at q = (1/7, 1/9, −1/17), ×4, 38 cm⁻¹, 4.3 km/s, 2.4 ps, 0.8%; branch 4 at q = (1/7, 0, 0), ×2, 25 cm⁻¹, 3.8 km/s, 4.0 ps, 0.7%; branch 1 at q = (1/7, 1/9, 0), ×4, 11 cm⁻¹, 1.7 km/s, 12 ps, 0.7%; branch 4 at q = (1/7, 0, −1/17), ×2, 31 cm⁻¹, 3.8 km/s, 4.5 ps, 0.7%; branch 4 at q = (1/7, 1/9, 1/17), ×4, 40 cm⁻¹, 4.2 km/s, 2.2 ps, 0.7%; branch 4 at q = (0, 1/9, 0), ×2, 25 cm⁻¹, 4.9 km/s, 2.9 ps, 0.6%. The modes nearest Γ also stand for the longer waves that the mesh misses, so their shares, and those of the lowest frequencies, depend on the mesh. The four-phonon rates are sampled at random, so the lifetime and share of a mode that is scattered mostly that way can be far off.", "It would be 46% higher without four-phonon scattering, the same with one isotope of each element, and 3% lower by relaxation times, which treat every collision as resisting the flow. Tunnelling between modes gives 36% of it, or 0.42 W/(m K), which is left out of the shares of the heat above. Our own correction for the longest sound waves, which phono3py's mesh samples poorly, gives 4% of the conductivity. In grains of 100 nm, whose walls scatter every phonon, it is 1.13 W/(m K), or 97% as much. That includes 0.42 W/(m K) of tunnelling, which was calculated again with the walls' scattering added to the modes' widths. Of the heat in those grains, tunnelling aside, half is carried below 54 cm⁻¹ and nine tenths below 215, and the lowest three branches carry 57%. With tunnelling, the conductivity within such a grain is 0.64 W/(m K) along a, 1.18 along b and 1.58 along c. Tunnelling isn't calculated again for the mean values without four-phonon scattering and with one isotope of each element, but is held at 0.42 W/(m K).", "By the fitted force constants, the lowest optical mode at Γ is 19 cm⁻¹, with 100% of its kinetic energy on F (61% on F1 and 39% on F2); and the lowest mode of the waves that double the cell, at q = (1, 0, 1/2), is 18 cm⁻¹, with 62% of its kinetic energy on Ag and 38% on F (21% on F1 and 17% on F2). Under 40 cm⁻¹ the fit can be off by tens of cm⁻¹, and can hide a weak instability. A mode can be low because its atoms are heavy, so these shares needn't show which atom is held most loosely.", "At 600 K its phonons are strongly damped. Heat then also shifts their frequencies, which is left out, and can change the value by a third or more.", "Its harmonic spectrum, by frozen waves, leaves it unsettled whether any mode is imaginary.", "The remaining notes are on the crystal's structure and ground state.", "Another structure of this formula, one from Alexandria in space group P2_1/c, lies 19 meV per atom below the crystal.", "Without a U, the gap in r²SCAN of a compound with moments on an open d shell can be several times too narrow."]}, "run_times": {"this_property": ["Drawing of randomly displaced supercells: 2 s on 4 vCPUs (AMD EPYC).", "r²SCAN single point, 122 runs (spin-polarised): from 18 s (36 atoms, 24 k-points) to 2.7 min (60 atoms, 72 k-points) on 16 vCPUs (AMD EPYC), summing to 96 min.", "PBEsol+U single point, 8 runs (12 atoms, spin-polarised): from 8 s (36 k-points, light settings) to 20 s (60 k-points) on 4 vCPUs (AMD EPYC), summing to 1.8 min.", "PBEsol+U single point (12 atoms, 288 k-points, spin-polarised): 18 s on 16 vCPUs (AMD EPYC).", "PBEsol+U search for the lowest filling of the orbitals, 2 runs (12 atoms, 18 k-points, spin-polarised, light settings): 6 to 11 s each on 4 vCPUs (AMD EPYC).", "PBEsol+U relaxation, 2 runs (12 atoms, spin-polarised): 22 s (216 k-points, 2 steps) and 33 s (120 k-points, 9 steps) on 16 vCPUs (AMD EPYC).", "PBEsol+U single point with band energies, 2 runs (12 atoms, 216 k-points, spin-polarised): 13 s (bands at 31 k-points) and 29 s (bands at 373 k-points) on 16 vCPUs (AMD EPYC).", "phono3py and FourPhonon, phonon Boltzmann transport with three-phonon scattering and randomly sampled four-phonon processes, after a fit of force constants to given forces (6 atoms, 2,142 three-phonon q-points): 8.4 min on 16 vCPUs (AMD EPYC).", "Together these used 29 vCPU-hours."]}}